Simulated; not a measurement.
{"formula": "Sn5O6", "space_group": "P2_1/c", "property": "core-level binding energy in X-ray photoemission", "of": {"line": "Sn 3d5/2"}, "method": {"name": "HSE06 without the valence electrons' spin–orbit coupling, with a core electron taken out of one atom in a supercell of 88 atoms, and the valence electrons relaxed (ΔSCF)", "program": "dft", "known_error": "In our tests without moments, this calculation in HSE06 put 15 measured lines of elements past Ti too low by 0.4 to 2.8 eV, so only differences between one element's crystals should be set against measurements."}, "notes": ["The hole leaves the supercell charged. The DFT code adds 0.29 eV for its periodic images, with the electrons' permittivity of 5.6 to 6.3 that it gives in r²SCAN.", "Counted from the valence band's top, an energy tells as much of that top as of the atom's charge, and a spectrum that is counted from the Fermi level would lie higher.", "The sites of Sn are numbered as the structure lists them, and a value without a site is the mean over its atoms.", "The energies are the calculation's own, with no measured line to set their scale. In the supercell, the DFT code's search for a lower state of the electrons was off. Satellites, vibrations and surfaces are left out.", "The remaining notes are on the crystal's structure and ground state.", "The gap in r²SCAN+rVV10 is typically 20 to 30% too narrow, by our tests."], "structure": {"cell": {"a": 13.536, "b": 4.845, "c": 5.771, "beta": 91.93}, "sites": [["Sn", "2a", 0, 0, 0], ["Sn", "4e", 0.1954, 0.0015, 0.345], ["Sn", "4e", 0.4009, -0.0014, 0.8217], ["O", "4e", 0.0578, 0.1981, 0.2908], ["O", "4e", 0.1386, 0.6808, 0.5363], ["O", "4e", 0.4573, 0.1853, 0.1266]], "relaxed_in": "r²SCAN+rVV10", "starting_structure": "a calculated one from the Materials Project"}, "values": {"binding_energy_from_the_valence_band_top_eV": 482.57, "binding_energy_from_the_valence_band_top_by_site_eV": {"Sn1": 482.78, "Sn2": 482.55, "Sn3": 482.49}, "counted_from": "the valence band's top"}, "ground_state": {"method": "r²SCAN+rVV10", "program": "dft", "energy_above_hull_meV_per_atom": 38, "magnetic_order": "none"}, "notes_on_the_results": {"notes": ["The same calculation in plain r²SCAN gives a mean of 485.26 eV. Part of that difference is the core's own, and alike in all of the element's crystals."]}, "run_times": {"this_property": ["HSE06 single point (22 atoms, 32 k-points): 35 s on 16 vCPUs (AMD EPYC).", "r²SCAN DFPT permittivity and Born charges with their ground state (22 atoms, 50 k-points, further k-points of its own for the field's response): 63 s on 16 vCPUs (AMD EPYC).", "pydefect, image-charge correction: 2 s on 4 vCPUs (AMD EPYC).", "HSE06 ΔSCF core-level binding energy from a ground state and a spin-polarised core-hole run, 3 runs (88 atoms, 8 k-points): 59 min to 1.9 h each on 32 vCPUs, summing to 4.4 h.", "r²SCAN+rVV10 single point (22 atoms, 32 k-points): 13 s on 4 vCPUs (AMD EPYC).", "r²SCAN single point (22 atoms, 32 k-points): 15 s on 4 vCPUs (AMD EPYC).", "r²SCAN ΔSCF core-level binding energy from a ground state and a spin-polarised core-hole run, 3 runs (88 atoms, 8 k-points): 3.0 to 4.9 min each on 16 vCPUs (AMD EPYC), summing to 12 min.", "Together these used 144 vCPU-hours."]}}